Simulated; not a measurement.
{"material": "amorphous SiO₂/largely crystalline HfO₂ with an oxide layer of 75% Sr and 25% Ho", "family": "dipole layers between amorphous silica and largely crystalline hafnia", "design": {"dopant": "Sr", "codopant": "Ho", "share": 25}, "added_cations_1e14_per_cm2": {"Ho": 1.81, "Sr": 5.44}, "method": "Learned potentials made this structure. NEP89 quenched the two films, and PET-MAD relaxed them, and then, with every mass set to 25 u, melted the middle of the stack at 5000 K, held it at 3200 K for 4.5 ps, cooled it to 1400 K in 9 ps and then to 100 K, and relaxed it. r²SCAN in our DFT code at 500 eV (PAW, Γ point, dipole correction) then relaxed it for up to 12 steps, towards 0.12 eV/Å. Atoms tagged 0 stayed where the potentials put them, and those tagged 2 moved as one body. The undoped stacks' and crystalline oxides' values were calculated beforehand in our DFT code, with the same PAW files. A threshold shift is the vacuum step of a blank, which is the same stack with a layer of HfO₂, less this stack's. The learned potential is poor for open 4f shells, so it melted Y in place of Ho, and only the DFT relaxation tells the two apart. There Ho is trivalent, with its 4f electrons held in the core, so their levels are left out of the gap.", "check_against_measurements": "This method missed its check: for six elements, differences between mean shifts were 0.32 V off, where 0.25 was allowed and predicting no change gives 0.44. That supports a large change's direction, and not its size. The other quantities are unchecked. No measured shift was compared for Ho. Measured with Sr alone, in other stacks: the most negative of five caps of unknown dose (Kirsch et al., Applied Physics Letters, 2008), whose shifts were 0.25 to 0.6 V in size (Sivasubramani et al., VLSI Symposium 2007).", "limits": "There is no silicon channel, gate metal or fixed charge, and the layer was put at the interface by hand. The potentials have no explicit long-range electrostatics. PET-MAD's energies favour large dipoles more than r²SCAN's do, so it probably exaggerates differences between layers. The slab's free faces can set its gap. The melt's height is fixed by an assumed volume for each oxide, which the added thickness mostly repeats.", "note": "This is one small glass. Its step scatters from glass to glass by 0.6 to 1.2 V, depending on the layer, so only the mean of many is a prediction. A state's shares are as our DFT code divides it among the atoms, and another division would give other shares.", "caution": "Some of these results are doubtful; see the notes after them.", "zero_of_the_shifts": "The blank only adds HfO₂ to HfO₂, which should shift nothing, yet its vacuum step lies 0.26 ± 0.05 V from that of the stack with no layer, for an unknown cause. So the zero of these shifts is unsure by about that much, and those from the blank were mostly more negative than the measured ones.", "threshold_shift_of_all_cells_V": {"mean": -0.954, "standard_error": 0.081, "cells": 128, "mean_from_the_stack_with_no_layer": -0.689}, "r2SCAN": {"vacuum_step_hafnia_less_silica_eV": -0.831, "slab_gap_eV": 4.336, "highest_filled_state_shares": {"O": 0.95, "Si": 0.01, "Hf": 0.03, "Sr": 0.01, "Ho": 0.0}, "lowest_empty_state_shares": {"O": 0.59, "Si": 0.13, "Hf": 0.19, "Sr": 0.06, "Ho": 0.03}, "threshold_shift_V": -0.145, "largest_force_left_eV_per_angstrom": 0.049, "dopants": {"Ho": {"effective_coordination_number": 5.43, "oxygen_bond_angstrom": 2.27, "share_of_its_oxygens_on_Si": 0.08, "share_of_its_oxygens_on_Hf": 0.85}, "Sr": {"effective_coordination_number": 4.91, "oxygen_bond_angstrom": 2.492, "share_of_its_oxygens_on_Si": 0.56, "share_of_its_oxygens_on_Hf": 0.44}}, "Si_O_Si_bridges": 44, "oxygens_on_one_Si": 8, "O_O_bonds": 0}, "structure_from_the_learned_potentials": {"cell_angstrom": [10.5, 10.5, 29.0], "elements": "O O O O O O Si O Si Si Si O O O O O Si Si Si O O O O O O Si Si Si O O O Si O O O O Si O O O O Si O O O O Si Si O O Si Si O O Si O O O O O Si Si Si Si O O O Si O O O Si O O Hf O O Hf O Hf O O O Hf O Hf O O O O Hf O Hf Hf Hf Hf O O O O O O Hf O O O Hf O Hf O O O O Hf O O Hf Hf O O O Hf O O Hf O Hf O O O Hf Hf O O O Hf Hf O O O O Hf O O Sr Sr O Ho O O O O Sr O Sr Sr Ho O Sr O O", "tags": "10111001101101000101001001100010000101111001000010001111001111100101010121112212222122111221211121121122211112112222121221122112211122122111222111111111111111111", "positions_angstrom": [[7.78, 2.626, 9.749], [5.072, 6.774, 6.393], [4.421, 6.974, 9.966], [7.502, 4.141, 11.901], [7.44, 9.335, 12.349], [7.881, 7.636, 6.056], [1.552, 8.604, 6.398], [5.618, 2.198, 14.306], [3.205, 5.878, 9.557], [4.148, 9.952, 6.23], [6.991, 10.199, 11.115], [3.793, 4.664, 12.752], [2.979, 3.093, 6.3], [3.032, 2.249, 11.916], [3.766, 5.393, 8.123], [9.77, 1.144, 8.487], [4.413, 2.364, 6.531], [4.876, 0.738, 14.276], [8.202, 1.289, 8.891], [3.12, 4.479, 10.355], [1.189, 4.68, 7.882], [5.832, 3.13, 6.223], [2.234, 10.026, 11.978], [2.469, 7.542, 7.262], [9.342, 5.638, 5.334], [0.036, 6.312, 11.478], [3.386, 0.659, 11.718], [9.357, 4.074, 5.781], [6.7, 7.83, 8.247], [0.802, 9.751, 7.262], [1.657, 6.442, 9.509], [0.252, 5.694, 8.743], [4.373, 0.968, 5.683], [9.897, 6.681, 7.742], [2.63, 5.498, 5.8], [6.882, 6.594, 10.764], [3.447, 0.871, 8.684], [10.341, 10.094, 12.733], [0.586, 9.981, 9.944], [5.314, 3.272, 10.953], [9.125, 6.206, 12.356], [7.42, 2.819, 6.503], [1.883, 1.278, 8.501], [1.225, 5.538, 12.243], [0.444, 3.66, 5.693], [4.423, 2.023, 8.12], [1.805, 4.212, 6.425], [0.62, 0.262, 8.501], [6.796, 1.278, 11.635], [3.784, 10.035, 7.823], [9.432, 7.019, 6.202], [6.34, 7.835, 6.67], [4.616, 0.207, 12.667], [9.973, 5.5, 10.135], [5.986, 7.599, 9.78], [2.979, 6.974, 13.8], [8.34, 2.939, 5.095], [7.462, 1.465, 7.436], [3.349, 0.832, 14.758], [3.845, 0.538, 10.188], [3.846, 3.626, 11.513], [7.508, 5.796, 12.113], [2.494, 5.51, 13.337], [3.541, 6.37, 6.848], [8.438, 3.956, 7.179], [7.838, 10.456, 9.725], [2.795, 9.296, 5.525], [6.868, 2.828, 11.1], [5.598, 9.187, 6.105], [5.842, 9.081, 10.478], [0.24, 7.899, 5.659], [0.691, 9.536, 11.508], [7.608, 3.087, 21.887], [0.158, 8.33, 15.936], [2.36, 6.488, 19.691], [0.716, 6.95, 18.544], [7.607, 10.088, 21.887], [3.769, 1.334, 22.384], [8.726, 6.446, 17.956], [1.104, 6.583, 23.479], [7.651, 1.336, 23.844], [10.136, 6.585, 22.085], [10.135, 3.084, 22.087], [7.581, 3.062, 19.737], [2.398, 4.833, 23.855], [1.104, 3.083, 23.48], [6.117, 9.934, 18.39], [3.557, 1.326, 20.313], [8.849, 1.286, 20.18], [7.651, 4.835, 23.842], [6.358, 3.082, 23.474], [3.361, 10.455, 18.121], [9.021, 4.834, 22.371], [2.382, 3.071, 19.831], [6.58, 2.882, 15.991], [7.598, 10.226, 19.77], [10.458, 1.333, 23.9], [8.832, 4.933, 20.231], [5.386, 1.216, 16.635], [5.212, 1.332, 23.905], [7.98, 1.335, 16.095], [9.08, 3.221, 18.319], [1.104, 10.082, 23.48], [10.457, 4.834, 23.901], [2.358, 6.586, 21.898], [7.948, 4.323, 15.6], [7.502, 6.426, 19.708], [6.328, 4.742, 19.998], [6.911, 10.166, 16.502], [10.134, 10.083, 22.088], [0.575, 9.65, 18.581], [6.335, 1.37, 20.022], [4.882, 10.083, 22.092], [6.358, 6.582, 23.473], [2.399, 1.336, 23.856], [5.211, 8.332, 23.905], [10.146, 4.971, 18.427], [9.021, 1.334, 22.372], [1.162, 1.624, 19.329], [2.356, 3.088, 21.896], [7.609, 6.587, 21.886], [4.962, 4.813, 18.417], [3.391, 6.105, 18.049], [2.399, 8.335, 23.853], [3.77, 8.333, 22.382], [8.38, 8.302, 20.116], [9.831, 8.312, 17.696], [5.211, 4.833, 23.904], [7.65, 8.334, 23.841], [5.736, 9.926, 14.787], [2.202, 10.196, 19.62], [4.879, 1.204, 18.563], [10.457, 8.332, 23.902], [4.882, 3.083, 22.092], [6.333, 3.062, 18.109], [6.358, 10.082, 23.474], [9.022, 8.333, 22.371], [3.061, 8.34, 20.173], [3.681, 3.036, 18.273], [8.62, 10.019, 17.942], [4.883, 6.582, 22.09], [3.769, 4.833, 22.383], [2.356, 10.089, 21.897], [3.644, 4.857, 20.266], [10.122, 3.556, 14.924], [1.301, 10.256, 14.759], [6.839, 6.399, 13.462], [7.007, 6.186, 16.126], [7.712, 8.329, 16.007], [6.157, 6.509, 18.195], [0.649, 1.659, 16.018], [0.586, 4.64, 16.805], [1.983, 6.566, 16.174], [5.309, 4.619, 16.349], [5.114, 8.179, 12.985], [8.908, 8.378, 13.803], [10.07, 1.278, 17.835], [1.132, 4.668, 19.747], [2.923, 2.869, 15.907], [1.902, 4.646, 14.554], [0.386, 7.904, 11.496]]}, "structure_after_r2SCAN": {"cell_angstrom": [10.5, 10.5, 29.0], "elements": "O O O O O O Si O Si Si Si O O O O O Si Si Si O O O O O O Si Si Si O O O Si O O O O Si O O O O Si O O O O Si Si O O Si Si O O Si O O O O O Si Si Si Si O O O Si O O O Si O O Hf O O Hf O Hf O O O Hf O Hf O O O O Hf O Hf Hf Hf Hf O O O O O O Hf O O O Hf O Hf O O O O Hf O O Hf Hf O O O Hf O O Hf O Hf O O O Hf Hf O O O Hf Hf O O O O Hf O O Sr Sr O Ho O O O O Sr O Sr Sr Ho O Sr O O", "tags": "10111001101101000101001001100010000101111001000010001111001111100101010121112212222122111221211121121122211112112222121221122112211122122111222111111111111111111", "positions_angstrom": [[7.736, 2.615, 9.742], [5.072, 6.774, 6.393], [4.383, 6.964, 9.972], [7.415, 4.097, 11.885], [7.352, 9.311, 12.322], [7.881, 7.636, 6.056], [1.552, 8.604, 6.398], [5.48, 2.054, 14.193], [3.176, 5.864, 9.552], [4.148, 9.952, 6.23], [6.931, 10.182, 11.087], [3.681, 4.582, 12.746], [2.979, 3.093, 6.3], [2.93, 2.193, 11.853], [3.766, 5.393, 8.123], [9.77, 1.144, 8.487], [4.413, 2.364, 6.531], [4.693, 0.62, 14.245], [8.202, 1.289, 8.891], [3.07, 4.457, 10.33], [1.189, 4.68, 7.882], [5.832, 3.13, 6.223], [2.167, 9.94, 11.911], [2.469, 7.542, 7.262], [9.342, 5.638, 5.334], [-0.06, 6.267, 11.45], [3.302, 0.598, 11.693], [9.357, 4.074, 5.781], [6.7, 7.83, 8.247], [0.802, 9.751, 7.262], [1.638, 6.444, 9.482], [0.252, 5.694, 8.743], [4.373, 0.968, 5.683], [9.897, 6.681, 7.742], [2.63, 5.498, 5.8], [6.836, 6.557, 10.733], [3.447, 0.871, 8.684], [10.27, 10.002, 12.714], [0.532, 9.956, 9.919], [5.233, 3.229, 10.923], [9.034, 6.144, 12.322], [7.42, 2.819, 6.503], [1.883, 1.278, 8.501], [1.155, 5.499, 12.151], [0.444, 3.66, 5.693], [4.423, 2.023, 8.12], [1.805, 4.212, 6.425], [0.62, 0.262, 8.501], [6.736, 1.253, 11.61], [3.784, 10.035, 7.823], [9.432, 7.019, 6.202], [6.34, 7.835, 6.67], [4.537, 0.126, 12.609], [9.931, 5.454, 10.094], [5.954, 7.582, 9.764], [2.827, 6.858, 13.811], [8.34, 2.939, 5.095], [7.462, 1.465, 7.436], [3.131, 0.755, 14.59], [3.821, 0.504, 10.176], [3.76, 3.568, 11.489], [7.419, 5.743, 12.084], [2.354, 5.407, 13.298], [3.541, 6.37, 6.848], [8.438, 3.956, 7.179], [7.814, 10.454, 9.715], [2.795, 9.296, 5.525], [6.786, 2.791, 11.073], [5.598, 9.187, 6.105], [5.801, 9.065, 10.428], [0.24, 7.899, 5.659], [0.62, 9.475, 11.477], [7.219, 2.871, 21.735], [-0.141, 8.105, 15.817], [1.988, 6.272, 19.549], [0.336, 6.73, 18.408], [7.218, 9.872, 21.736], [3.38, 1.118, 22.232], [8.373, 6.208, 17.784], [0.715, 6.367, 23.328], [7.262, 1.12, 23.692], [9.747, 6.369, 21.934], [9.746, 2.868, 21.936], [7.234, 2.85, 19.598], [2.009, 4.617, 23.704], [0.715, 2.867, 23.328], [5.775, 9.748, 18.245], [3.21, 1.114, 20.148], [8.492, 1.075, 20.037], [7.262, 4.619, 23.691], [5.969, 2.866, 23.322], [3.018, 10.273, 17.941], [8.632, 4.618, 22.22], [2.031, 2.86, 19.682], [6.326, 2.739, 15.905], [7.246, 10.022, 19.639], [10.069, 1.117, 23.748], [8.481, 4.72, 20.074], [5.075, 1.038, 16.455], [4.822, 1.116, 23.753], [7.714, 1.165, 16.045], [8.734, 2.994, 18.18], [0.715, 9.866, 23.328], [10.068, 4.618, 23.75], [1.968, 6.371, 21.746], [7.691, 4.167, 15.505], [7.162, 6.216, 19.559], [5.977, 4.543, 19.856], [6.642, 9.99, 16.41], [9.745, 9.867, 21.937], [0.254, 9.447, 18.377], [5.978, 1.165, 19.885], [4.493, 9.867, 21.94], [5.969, 6.366, 23.321], [2.01, 1.12, 23.705], [4.822, 8.116, 23.753], [9.802, 4.738, 18.271], [8.632, 1.118, 22.22], [0.817, 1.415, 19.166], [1.967, 2.872, 21.745], [7.22, 6.371, 21.735], [4.626, 4.632, 18.285], [3.039, 5.9, 17.92], [2.01, 8.12, 23.702], [3.381, 8.117, 22.231], [8.035, 8.086, 19.965], [9.464, 8.097, 17.547], [4.822, 4.617, 23.753], [7.261, 8.119, 23.69], [5.484, 9.737, 14.711], [1.859, 9.993, 19.443], [4.542, 1.019, 18.406], [10.068, 8.116, 23.75], [4.493, 2.867, 21.94], [5.974, 2.85, 17.993], [5.969, 9.866, 23.322], [8.633, 8.117, 22.22], [2.687, 8.132, 20.012], [3.342, 2.844, 18.125], [8.296, 9.828, 17.844], [4.494, 6.366, 21.939], [3.38, 4.617, 22.232], [1.967, 9.873, 21.746], [3.284, 4.646, 20.116], [9.827, 3.309, 14.789], [1.184, 10.033, 14.798], [6.727, 6.337, 13.42], [6.729, 6.013, 16.013], [7.497, 8.156, 15.954], [5.817, 6.33, 18.055], [0.353, 1.433, 15.907], [0.3, 4.37, 16.683], [1.638, 6.363, 16.072], [5.042, 4.447, 16.224], [4.96, 8.097, 12.897], [8.766, 8.289, 13.777], [9.729, 1.064, 17.7], [0.774, 4.448, 19.599], [2.578, 2.726, 15.809], [1.66, 4.508, 14.43], [0.279, 7.852, 11.42]]}, "notes_on_the_results": {"known_limit": "Where our DFT code holds a lanthanide's 4f shell in the core, it uses pslibrary's PAW files with an added f projector. That projector was set by agreement with VASP, so a repeat in VASP isn't wholly independent. "}, "run_times": ["melt and quench of 2 cells with the learned potential PET-MAD, 64 runs (161 atoms): 2,515 to 6,656 s each on 4 vCPUs (AMD EPYC, Intel Xeon).", "r²SCAN relaxation in our DFT code, 128 runs (161 atoms): 128 to 1,848 s each on 16 vCPUs (AMD EPYC, Intel Xeon).", "HSE06 single point in our DFT code, 4 runs (161 atoms): 502 to 836 s each on 16 vCPUs (AMD EPYC, Intel Xeon)."]}